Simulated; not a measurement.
{"film": "Ru", "face": "Ru(10-11)", "precursor": "Ru(tmm)(CO)3", "co_reactants": ["O2", "H2"], "abbreviations": {"tmm": "trimethylenemethane, C4H6"}, "about": "A calculated cycle of thermal atomic layer deposition (ALD), in growth on one face of the film itself, so it says nothing of nucleation on another material. Its values are calculated, and use a measurement only where they say so. The precursor and the process may never have been tried, and volatility wasn't calculated. * marks an adsorbed species, (g) a gas and (s) a solid. Formulas show which atoms are joined, and no multiple bonds.", "caveat": "In rev-vdW-DF2's tests of this slab with Cl, CO and an adatom, a finer k-mesh than the energies' moved an energy of adsorption by up to 0.02 eV (1.0%), a wider cell (where the site was the same) by 0.008 eV (0.4%), and more held layers by 0.09 eV (4.8%), where the percentages are of those energies' mean size.", "series": ["Thermal ALD on Ru(10-11) with O2 and then H2, in which the metal's precursor changes", "Thermal ALD on Ru(10-11) from Ru(tmm)(CO)3, in which the co-reactant changes", "Thermal ALD from Ru(tmm)(CO)3 and O2 and then H2, in which the film or its face changes"], "conditions": "Ru(tmm)(CO)3 at 10 Pa for 2 s, then O2 at 100 Pa for 10 s, then H2 at 100 Pa for 10 s, each followed by 5 s in vacuum.", "method": {"slab": "The slab was cut from the crystal at rev-vdW-DF2's lattice (a = 2.711, c = 4.276 Å), and is 6.5 Å thick, with its lowest 50% of atoms held. In rev-vdW-DF2 its surface energy is 10% above that of the lowest face that was tried, (0001).", "dft": "Plane-wave PAW DFT in our DFT code. Each adsorbed fragment and each step was calculated alone on a slab about 11 to 14 Å wide. Learned potentials proposed poses and paths, and rev-vdW-DF2 gave the structures and the adsorbates' harmonic vibrations. r²SCAN+rVV10, optB88-vdW and RPBE are single points on those. optB88-vdW is close kin to rev-vdW-DF2, so their agreement shows little. RPBE has no dispersion, and can leave a molecule unbound on those structures, which acts as a false barrier to its landing, so its kinetics means little for bulky precursors.", "network": "The steps were listed by rule: the loss of each ligand, the scissions of small fragments, chosen transfers of H and of ligands, and the ways to volatile products. A step outside that list may be faster. A metal complex or silane that any of our cycles doses is taken only in the pose in which it lands, even where a step makes it on the face. Some have a form that is lower by 0.2 to about 2 eV, so such a step can be far too slow. A larger ligand breaks down only by the one or two routes that a rough search with the learned potential PET-MAD found easiest, and takes H in one order. That choice matters: for one Ru precursor, adding other cycles' carbon fragments cut the growth 7 to 600 times, and the precursor's own deposition thousands of times.", "rates": "Harmonic transition-state theory, on the adsorbates' own modes less a saddle's lowest, with those under 50 cm⁻¹ raised to that, and ideal gases with their full entropy. There's no tunnelling, and equivalent paths count once. Diffusion and a molecule's landing in its adsorbed state are assumed to have no barrier. An atom joins or leaves a solid, with no barrier, as a bare adatom. On a flat face a lone one usually lies well above the solid, so the last ligand may leave more easily at a real step or island. A metal atom can also do so with one of the face's O, as at a kink, and in a further run with one halogen. Either can give etching, which may or may not be real. Where DFT's layers of a compound film's own elements, or of Al or Zn, gather into islands, atoms also pass straight between those and the solids, which can speed etching as well as growth, though a step's values are a lone adatom's. Other atoms first have to leave theirs.", "simulation": "Our own mean-field rate equations, with 15 sites a nm² and nothing fitted to measurements, ran from the clean face for up to 100 cycles. Residues can go on building up for thousands, so even a growth that isn't marked as still changing may later fall, or stop. By-products never return, one with a metal, Si or B but no C or H leaves no faster than its vapour pressure in that functional allows (where it isn't also a reactant, and the calculated solids and 100 Pa of O2 can make it up; RPBE's is often many powers of ten above the others', and can give false etching), and the face keeps its structure. In a cycle, residues stay on top and block the face, and a solid that their chemical potentials favour is only noted. The precursor was also run by itself, on the steps that all its cycles on this face share, and once more with its metal's carbides, nitrides, oxides and phosphides free to grow and one atomic layer of the film within reach. Any carbon of its own can also become graphite, with no barrier, in a third such run, and in no other. In those three its own O, and its N except on a nitride, are crowded as its other fragments are. No other solid has a surface of its own, so the model can miss the growth of an oxide that ends a real window. The cycles ended sooner only where they repeated exactly, or were very slow to integrate. Any others are marked as still changing if their deposit varied by over 5% plus 0.005 atoms a nm² in the last 30, unless they swing. A swing's mean can depend on the time steps. Bare foreign adatoms that are under 1e-20 a site name no solid, unless the face also holds islands of them, or bare carbon chains.", "crowding": "A fragment's binding weakens as in DFT's layers of it, or of one with the same two or more atoms other than H, and steeply beyond the densest, which a small cell can make too sharp for a large ligand. Any other, and NH3, is raised by the layer's spreading pressure times its van der Waals footprint, and if it's volatile by at most its binding. Any attraction in DFT's layers is left out, unless single atoms gather into islands. A gas with a calculated vapour pressure counts as volatile above 1e-4 Pa, a sharp switch that can itself start or stop the growth. Only this cycle's own layers lend their curves, so another cycle on this face may crowd the same fragment differently. A molecule that may lie on top of the layer takes almost no room, so one that evaporates slowly can pile up past a layer. A metal complex's saddle is raised as its reactants are, and any other by the mean of its two sides. There are no hydrogen bonds between unlike species, so NH3 and H2O are hindered too much. In 5678 of our rev-vdW-DF2 calculations of a fragment or a saddle in a layer of another, made after this rule was chosen, the mean rise was 0.52 eV, and 0.80 eV by this rule, whose mean error was 0.50 eV (77% of the rises' mean size). 40% of those layers were of O, CO, Cl or F, and 75% on pure metals. A full layer can jam, since a step's products need their whole size in it, which can give a false lack of growth. Growth can be very sensitive to those sizes: making one residue 7% smaller cut one cycle's a hundredfold, and giving fragments that differ only in H their own sizes, in place of one, moved some onsets by over 200 K, in several functionals alike. The model also assumes that H crowds only H, that bare metal atoms crowd only each other, that a co-reactant's own O, N, halogen, Si, B, Al or Zn species crowd only each other (but for O beside a halide or oxide precursor), and that all the rest crowd each other. In DFT's layers those groups do crowd each other. The assumption stands in for a real layer's defects and for reactions on top of it, so the groups' amounts can add up to more than a real face holds. One further run has a single group. Where a layer was calculated in two cells, and its lone fragment binds more strongly in the wider one than in the narrower, that gain is left out, as is any smaller repulsion. Here an adsorbed metal atom with two or more O and nothing else is crowded as those O are, since by its footprint it would take the place of a layer of O. DFT's few cells of such oxides among O crowd them less than that, so their escape may be underestimated."}, "checks_against_measurements": ["This model missed our pass mark against published processes (70% of each outcome right, and temperatures within 50 K, better than guessing their median and 75% in order). So did an earlier version, whose cases guided its changes. It ran at its own doses, on flat faces, and is fitted to no case, but wasn't built blind to any. Growth counted, self-limited or not, at any temperature that the paper tried, unless one foreign solid stayed favoured. The figures are rev-vdW-DF2's. Its new cases are too few for a pass. Of 6 processes that grew the metal, it grew it in 3, but all of those are just old cases with one more dose. In 6 that grew an oxide or a nitride, it grew no metal, but nothing else either. For 7 precursors, its temperatures of decomposition were a mean 219 K from the published ones (42% of the absolute temperature; +162 K with its sign), or 120 K (23%; +40 K) if their carbon can become graphite, against 85 K for guessing their median. Many of the published ones are only upper bounds, and one is disputed. On the old cases, which are no test of the changes, it grew the metal in 19 of the 24 that did (RPBE in 4, and rev-vdW-DF2 in 2 if every adsorbate crowds every other), and wrongly in 3 of the 11 that didn't. It was off by 78 K (16%; +58 K) in 18 lowest reported temperatures of growth, against 47 K for guessing, and by 267 K (50%; +255 K) in 8 of decomposition, or 126 K (24%; +37 K) with graphite, against 86 K. Temperatures outside 50 to 650 °C count as those ends, and without graphite 9 of the 15 precursors didn't decompose below 650 °C. Most of the processes that grew the metal burn the ligands of Ru, Rh or Ir, and none confirms the model's growth from a chloride, or of a silicide or an aluminide.", "The model also missed our pass mark on published processes for Co, Cu, Ni, Pt, W and four nitrides, with no silicide or aluminide among them. They were listed beforehand, but the model was then changed after runs on closely related cycles, and a few weren't calculated. In rev-vdW-DF2 it grew the metal in 13 of 15 that did (7 if every adsorbate crowds every other, and 4 in RPBE), though two of those were only a Cu precursor's own decomposition. The count stayed at 13 until more of nitrogen's steps were added, which made it 14, but that came after these results had been seen, so the gain is no test. It grew the metal in just 2 of 12 more that had been set aside as poorer tests. It grew a conducting nitride in 2 of 10 that did, and only from 450 °C. Of 28 that gave an oxide, another nitride or nothing, it wrongly grew the conductor in 11 (4 with that crowding), and nothing in 14. With O₂ or O₃ as the only co-reactant, all 12 processes of Co, Cu, Ni and W really gave oxides, but it gave the metal in 7. It was off by a mean 122 K (23% of the absolute temperature; +89 K with its sign) in 11 lowest reported temperatures of growth, most of all on the nitrides, against 79 K for guessing their median. In 11 temperatures of decomposition, many only bounds and none on Cu or Ni, it was off by 264 K (51%; +264 K), or 135 K (26%; +84 K) with graphite, against 66 K. Those figures count as 650 °C the 2 that didn't grow below that, and the 7 that didn't decompose (1 with graphite).", "Against the tabulated enthalpies of 26 whole reactions of 12 precursors (halides, carbonyls and RuO₄), for each molecule of precursor, the mean absolute error was 1.57 eV (47% of the mean size) in rev-vdW-DF2, 1.59 (47%) in r²SCAN+rVV10, 1.94 (57%) in optB88-vdW and 1.76 (52%) in RPBE. Every one was too far uphill in every method, so the methods' spread doesn't show this error. VASP repeated three of them in all but RPBE, and was a further 0.05 to 0.36 eV uphill (2% to 13% of the error). In rev-vdW-DF2, 93 differences between them of over 0.3 eV (5.1 on average) were 15% off, and 95% had the right sign. So rev-vdW-DF2 missed our pass mark (0.5 eV and 15%). For 3 that burn two precursors' ligands, the mean absolute error was 5.53 eV (8.9% of the mean size) in rev-vdW-DF2, 4.46 (7.1%) in r²SCAN+rVV10, 5.67 (9.1%) in optB88-vdW and 4.88 (7.8%) in RPBE. So rev-vdW-DF2 missed our pass mark (the same).", "Against 15 barriers of small molecules on Ru, Rh, Ir and NiAl, derived from measurements (three are those of functionals that match molecular beams, one of them RPBE), the mean absolute error was 0.41 eV (46% of the mean size) in rev-vdW-DF2, 0.50 (55%) in r²SCAN+rVV10, 0.35 (39%) in optB88-vdW and 0.16 (18%) in RPBE. On average rev-vdW-DF2 put the 7 from the gas 0.56 eV (77%) too low, the 5 splittings on the surface 0.29 eV (31%) too low and the 3 recombinations 0.28 eV (22%) too high. In rev-vdW-DF2, 29 differences between them of over 0.2 eV (0.87 on average) were 58% off, and 86% had the right sign. So rev-vdW-DF2 missed our pass mark (0.2 eV and 25%, with differences under 50% off and 85% right in sign). RPBE met it. Trends between faces are barely tested. No measured case had a halogen, a precursor or a large ligand, or was on Mo or a silicide.", "Against 9 binding energies of H, O and small molecules on Ru, Rh and Ir, derived from measurements, the mean absolute error was 0.33 eV (29% of the mean size) in rev-vdW-DF2, 0.49 (43%) in r²SCAN+rVV10, 0.33 (29%) in optB88-vdW and 0.29 (25%) in RPBE. In rev-vdW-DF2, all of them were too strong. RPBE's error is mostly that of NH₃ and two alkanes, which it binds too weakly or not at all. In rev-vdW-DF2, 7 differences between them of over 0.2 eV (0.61 on average) were 25% off, and 100% had the right sign. So rev-vdW-DF2 missed our pass mark (0.2 eV and 25%, with differences under 50% off and 85% right in sign). Trends between faces are barely tested. No measured case had a halogen, a precursor or a large ligand, or was on Mo or a compound."], "this_network": {"fragments": 73, "steps": {"with a saddle": 128, "with no saddle on their lowest proposed path": 3, "with an estimated top": 3}, "layers": 11}, "how_steps_are_given": "Each functional's list is the reaction energy and the barrier (electronic, in eV), and log10 of the rate constant per second at 200, 300 and 400 °C. All are for the bare face, and count from reactants that lie apart, so crowding changes them. A rate is the constant times each reactant's coverage, and a landing's is for one site at its dose's pressure. The bonds and the prefactor are rev-vdW-DF2's, and the prefactor goes with the electronic barrier at 300 °C. The lists of fastest steps rank only scissions, chosen transfers and desorption, and not additions or most other reverse steps, which may be faster.", "cycle": {"simulation": "rev-vdW-DF2's at 225 °C", "outcome": "self-limited growth", "its last cycle's balance for each Ru atom, to two figures, without traces but with side reactions, which an endless supply of gas can make huge": "Ru(tmm)(CO)3(g) + 0.41 H2(g) + 6 O2(g) → Ru(s) + 4.5 CO2(g) + 2.5 CO(g) + 3.4 H2O(g)", "route": "One closed route along that cycle's net flows, for one unit of Ru. Others run beside it, so its net reaction needn't be the balance. On balance this route takes up no H2.", "net": {"reaction": "Ru(tmm)(CO)3(g) + 6 O2(g) → Ru(s) + 5 CO2(g) + 2 CO(g) + 3 H2O(g)", "electronic energy, and free energy at 200, 300 and 400 °C with each gas at 1 bar, in eV": {"rev-vdW-DF2": [-23.96, -25.73, -26.12, -26.5], "r²SCAN+rVV10": [-23.59, -25.36, -25.74, -26.13], "optB88-vdW": [-23.94, -25.71, -26.09, -26.48], "RPBE": [-23.6, -25.38, -25.76, -26.14]}, "agreement": "The functionals agree on the sign at 300 °C, where they differ by up to 0.38 eV, or 1% of its mean size.", "by_other_methods": {"about": "Enthalpy at 298 K, partly from measurement. The gases and the solid's free atoms are in each method, in Gaussians, with rev-vdW-DF2's vibrations. The atoms condense by their elements' measured enthalpies of sublimation (CRC Handbook, 2000), and a compound forms from its elements in rev-vdW-DF2. It has no spin–orbit coupling, whose lowering of a heavy atom would put deposition further downhill. No rate or simulation uses it. Against the tabulated enthalpies of 12 reductions of gaseous halides and oxides by H₂, the mean absolute error was 0.46 eV (20% of the mean size) in ωB97M-V, 0.55 (23%) in ωB97M(2) and 0.35 (15%) in CCSD(T). So ωB97M-V missed our pass mark (0.5 eV and 15%). On the 26 reactions by which the slabs' methods were checked, the mean absolute error was 0.72 eV (21% of the mean size) in ωB97M-V, 0.85 (25%) in ωB97M(2) and 0.32 (9.4%) in CCSD(T). On the 3 that burn ligands, the mean absolute error was 1.68 eV (2.7% of the mean size) in ωB97M-V, 1.68 (2.7%) in ωB97M(2) and 0.32 (2.1%) in CCSD(T) (on the 1 that gave a value). No scored case had Rh or Ir.", "enthalpy_at_25_°C_eV": {"CCSD(T)": -25.98, "ωB97M-V": -26.08, "ωB97M(2)": -25.29}}}, "doses": [{"dose": "Ru(tmm)(CO)3", "sum": "Ru(tmm)(CO)3(g) → Ru(s) + CHCC* + CCO* + 2 CO(g) + 5/2 H2(g)", "steps": [{"step": "Ru(tmm)(CO)3(g) → Ru(tmm)(CO)3*", "rev-vdW-DF2": [-4.3, 0.0, 3.7, 3.7, 3.6], "r²SCAN+rVV10": [-4.97, 0.0, 3.7, 3.7, 3.6], "optB88-vdW": [-4.0, 0.0, 3.7, 3.7, 3.6], "RPBE": [-1.7, 0.0, 3.7, 3.7, 3.6]}, {"step": "Ru(tmm)(CO)3* → Ru(tmm)(CO)2* + CO*", "rev-vdW-DF2": [-0.86, 0.17, 10.9, 11.2, 11.5], "r²SCAN+rVV10": [-0.85, 0.2, 10.6, 11.0, 11.3], "optB88-vdW": [-0.88, 0.14, 11.3, 11.6, 11.7], "RPBE": [-0.72, 0.08, 11.9, 12.1, 12.2], "bonds_at_the_saddle": "Ru–C 2.16 Å", "log10_prefactor": 12.8}, {"step": "Ru(tmm)(CO)2* → Ru(tmm)(CO)* + CO*", "rev-vdW-DF2": [-0.38, 0.36, 10.0, 10.7, 11.2], "r²SCAN+rVV10": [-0.39, 0.45, 9.0, 9.9, 10.5], "optB88-vdW": [-0.32, 0.26, 11.0, 11.5, 11.9], "RPBE": [-0.53, 0.05, 13.0, 13.1, 13.1], "bonds_at_the_saddle": "Ru–C 2.41 Å", "log10_prefactor": 13.9}, {"step": "Ru(tmm)(CO)* → Ru(tmm)* + CO*", "rev-vdW-DF2": [-0.11, 0.2, 10.7, 11.1, 11.3], "r²SCAN+rVV10": [-0.15, 0.22, 10.5, 10.9, 11.2], "optB88-vdW": [-0.09, 0.11, 11.6, 11.8, 12.0], "RPBE": [-0.12, 0.09, 11.8, 12.0, 12.2], "bonds_at_the_saddle": "Ru–C 2.28 Å", "log10_prefactor": 12.8}, {"step": "Ru(tmm)* → Ru* + tmm*", "rev-vdW-DF2": [-0.08, 0.28, 9.9, 10.4, 10.8], "r²SCAN+rVV10": [0.0, 0.36, 9.0, 9.6, 10.1], "optB88-vdW": [-0.09, 0.25, 10.2, 10.6, 11.0], "RPBE": [0.04, 0.37, 8.9, 9.6, 10.1], "bonds_at_the_saddle": "Ru–C 2.90 Å", "log10_prefactor": 12.8}, {"step": "tmm* → CH2C(CH)CH2* + H*", "rev-vdW-DF2": [-0.13, 0.47, 9.1, 9.9, 10.4], "r²SCAN+rVV10": [-0.21, 0.49, 9.0, 9.7, 10.3], "optB88-vdW": [-0.04, 0.53, 8.5, 9.4, 9.9], "RPBE": [-0.05, 0.48, 9.1, 9.8, 10.3], "bonds_at_the_saddle": "C–H 1.65 Å", "log10_prefactor": 14.0}, {"step": "CH2C(CH)CH2* → CH2C(C)CH2* + H*", "rev-vdW-DF2": [-0.55, 0.26, 11.3, 11.6, 11.8], "r²SCAN+rVV10": [-0.65, 0.23, 11.6, 11.9, 12.1], "optB88-vdW": [-0.46, 0.33, 10.5, 11.0, 11.3], "RPBE": [-0.59, 0.22, 11.6, 11.9, 12.1], "bonds_at_the_saddle": "C–H 1.45 Å", "log10_prefactor": 13.9}, {"step": "CH2C(C)CH2* → CH2C(C)CH* + H*", "rev-vdW-DF2": [-0.15, 0.55, 8.4, 9.2, 9.7], "r²SCAN+rVV10": [-0.22, 0.55, 8.4, 9.2, 9.8], "optB88-vdW": [-0.02, 0.66, 7.2, 8.2, 8.9], "RPBE": [0.01, 0.71, 6.7, 7.8, 8.6], "bonds_at_the_saddle": "C–H 1.63 Å", "log10_prefactor": 14.0}, {"step": "CH2C(C)CH* → CH2CC* + CH*", "rev-vdW-DF2": [-0.83, 0.66, 6.6, 7.8, 8.6], "r²SCAN+rVV10": [-0.95, 0.67, 6.5, 7.7, 8.6], "optB88-vdW": [-0.82, 0.68, 6.4, 7.6, 8.4], "RPBE": [-0.86, 0.67, 6.5, 7.7, 8.5], "bonds_at_the_saddle": "C–C 1.98 Å", "log10_prefactor": 13.6}, {"step": "CH2CC* → CHCC* + H*", "rev-vdW-DF2": [-0.24, 0.49, 9.4, 10.1, 10.6], "r²SCAN+rVV10": [-0.31, 0.49, 9.4, 10.1, 10.6], "optB88-vdW": [-0.12, 0.59, 8.3, 9.2, 9.8], "RPBE": [-0.1, 0.61, 8.2, 9.1, 9.7], "bonds_at_the_saddle": "C–H 1.56 Å", "log10_prefactor": 14.4}, {"step": "CO* → CO(g)", "times": "2", "rev-vdW-DF2": [2.19, 2.19, -6.9, -2.9, -0.2], "r²SCAN+rVV10": [2.37, 2.37, -8.8, -4.5, -1.5], "optB88-vdW": [2.07, 2.07, -5.6, -1.8, 0.7], "RPBE": [1.63, 1.63, -0.9, 2.0, 4.0], "log10_prefactor": 16.3}, {"step": "CH* → C* + H*", "rev-vdW-DF2": [-0.12, 0.9, 5.1, 6.6, 7.6], "r²SCAN+rVV10": [-0.23, 0.88, 5.3, 6.8, 7.8], "optB88-vdW": [-0.03, 1.01, 4.0, 5.7, 6.8], "RPBE": [-0.03, 0.97, 4.4, 6.0, 7.1], "bonds_at_the_saddle": "C–H 1.47 Å", "log10_prefactor": 14.5}, {"step": "CO* + C* → CCO*", "rev-vdW-DF2": [0.98, 1.47, -2.6, 0.1, 2.0], "r²SCAN+rVV10": [1.14, 1.59, -3.9, -0.9, 1.2], "optB88-vdW": [0.84, 1.46, -2.5, 0.2, 2.1], "RPBE": [0.78, 1.37, -1.5, 1.0, 2.8], "bonds_at_the_saddle": "C–C 1.67 Å", "log10_prefactor": 13.0}, {"step": "2 H* → H2*, with no saddle by assumption", "times": "5/2", "note": "Many starts of H2* fell apart as they relaxed on the learned potential PET-MAD, so the simulation lets it split and rejoin with no saddle, beside any path that has one. DFT didn't test that.", "reaction_energy_eV": {"rev-vdW-DF2": 0.81, "r²SCAN+rVV10": 0.92, "optB88-vdW": 0.74, "RPBE": 0.74}}, {"step": "H2* → H2(g)", "times": "5/2", "rev-vdW-DF2": [0.53, 0.53, 9.0, 9.9, 10.5], "r²SCAN+rVV10": [0.68, 0.68, 7.4, 8.6, 9.4], "optB88-vdW": [0.47, 0.47, 9.6, 10.4, 10.9], "RPBE": [0.32, 0.32, 11.3, 11.8, 12.1], "log10_prefactor": 14.6}, {"step": "Ru* → Ru(s)", "reaction_energy_eV": {"rev-vdW-DF2": -0.82, "r²SCAN+rVV10": -0.86, "optB88-vdW": -0.75, "RPBE": -0.7}}]}, {"dose": "O2", "sum": "CHCC* + CCO* + 6 O2(g) → 5 CO2(g) + 1/2 H2O(g) + 5/2 O*", "steps": [{"step": "CHCC* → CHC* + C*", "rev-vdW-DF2": [-0.85, 0.91, 3.7, 5.3, 6.5], "r²SCAN+rVV10": [-0.99, 0.87, 4.2, 5.7, 6.8], "optB88-vdW": [-0.73, 1.04, 2.4, 4.3, 5.6], "RPBE": [-0.79, 0.96, 3.2, 4.9, 6.1], "bonds_at_the_saddle": "C–C 1.82 Å", "log10_prefactor": 13.4}, {"step": "CCO* → CO* + C*", "rev-vdW-DF2": [-0.98, 0.49, 8.1, 8.9, 9.5], "r²SCAN+rVV10": [-1.14, 0.44, 8.6, 9.3, 9.8], "optB88-vdW": [-0.84, 0.61, 6.8, 7.8, 8.6], "RPBE": [-0.78, 0.59, 7.0, 8.0, 8.7], "bonds_at_the_saddle": "C–C 1.67 Å", "log10_prefactor": 13.2}, {"step": "O2(g) → O2*", "times": "6", "rev-vdW-DF2": [-2.42, 0.0, 5.2, 5.1, 5.1], "r²SCAN+rVV10": [-2.37, 0.0, 5.2, 5.1, 5.1], "optB88-vdW": [-2.47, 0.0, 5.2, 5.1, 5.1], "RPBE": [-1.76, 0.0, 5.2, 5.1, 5.1]}, {"step": "O2* → 2 O*, with no saddle by assumption", "times": "6", "note": "Many starts of O2* fell apart as they relaxed on the learned potential PET-MAD, so the simulation lets it split and rejoin with no saddle, beside any path that has one. DFT didn't test that.", "reaction_energy_eV": {"rev-vdW-DF2": -3.86, "r²SCAN+rVV10": -4.11, "optB88-vdW": -3.81, "RPBE": -3.61}}, {"step": "CHC* + O* → CHCO*", "rev-vdW-DF2": [0.94, 1.72, -5.5, -2.3, -0.1], "r²SCAN+rVV10": [0.98, 1.86, -7.0, -3.6, -1.1], "optB88-vdW": [0.91, 1.64, -4.6, -1.6, 0.6], "RPBE": [0.93, 1.72, -5.6, -2.4, -0.1], "bonds_at_the_saddle": "C–O 1.89 Å", "log10_prefactor": 12.8}, {"step": "CHCO* → CO* + CH*", "rev-vdW-DF2": [-1.21, 0.44, 8.9, 9.8, 10.3], "r²SCAN+rVV10": [-1.23, 0.53, 8.0, 9.0, 9.6], "optB88-vdW": [-1.2, 0.41, 9.2, 10.0, 10.5], "RPBE": [-1.37, 0.18, 11.7, 12.1, 12.3], "bonds_at_the_saddle": "C–C 1.73 Å", "log10_prefactor": 13.6}, {"step": "CH* + O* → HCO*", "rev-vdW-DF2": [1.33, 1.9, -7.3, -3.7, -1.2], "r²SCAN+rVV10": [1.44, 2.04, -8.8, -5.0, -2.3], "optB88-vdW": [1.26, 1.81, -6.4, -3.0, -0.6], "RPBE": [1.3, 1.89, -7.3, -3.7, -1.2], "bonds_at_the_saddle": "C–O 1.90 Å", "log10_prefactor": 12.9}, {"step": "HCO* → CO* + H*", "rev-vdW-DF2": [-0.67, 0.53, 9.0, 9.8, 10.4], "r²SCAN+rVV10": [-0.71, 0.48, 9.5, 10.3, 10.8], "optB88-vdW": [-0.6, 0.59, 8.3, 9.2, 9.9], "RPBE": [-0.81, 0.52, 9.1, 9.9, 10.5], "bonds_at_the_saddle": "C–H 1.49 Å", "log10_prefactor": 14.5}, {"step": "C* + O* → CO*", "times": "2", "rev-vdW-DF2": [0.78, 2.29, -10.9, -6.7, -3.7], "r²SCAN+rVV10": [0.95, 2.45, -12.6, -8.1, -4.9], "optB88-vdW": [0.69, 2.28, -10.8, -6.6, -3.6], "RPBE": [0.52, 2.25, -10.5, -6.4, -3.4], "bonds_at_the_saddle": "C–O 1.76 Å", "log10_prefactor": 13.4}, {"step": "CO* + O* → CO2*", "times": "5", "rev-vdW-DF2": [1.28, 1.52, -3.3, -0.5, 1.5], "r²SCAN+rVV10": [1.24, 1.58, -4.0, -1.0, 1.0], "optB88-vdW": [1.27, 1.46, -2.7, 0.1, 2.0], "RPBE": [1.4, 1.51, -3.2, -0.4, 1.6], "bonds_at_the_saddle": "C–O 1.68 Å", "log10_prefactor": 12.9}, {"step": "CO2* → CO2(g)", "times": "5", "rev-vdW-DF2": [0.86, 0.86, 7.4, 9.0, 10.1], "r²SCAN+rVV10": [1.14, 1.14, 4.4, 6.5, 8.0], "optB88-vdW": [0.79, 0.79, 8.1, 9.6, 10.6], "RPBE": [-0.15, 0.0, 13.0, 13.1, 13.1], "log10_prefactor": 16.5}, {"step": "H* + O* → OH*", "rev-vdW-DF2": [0.59, 1.33, -0.3, 2.1, 3.8], "r²SCAN+rVV10": [0.61, 1.43, -1.4, 1.2, 3.0], "optB88-vdW": [0.55, 1.32, -0.2, 2.1, 3.8], "RPBE": [0.6, 1.34, -0.4, 2.0, 3.7], "bonds_at_the_saddle": "O–H 1.35 Å", "log10_prefactor": 13.8}, {"step": "2 OH* → H2O* + O*", "times": "1/2", "rev-vdW-DF2": [0.23, 0.61, 6.4, 7.5, 8.3], "r²SCAN+rVV10": [0.36, 0.72, 5.2, 6.5, 7.4], "optB88-vdW": [0.21, 0.56, 6.9, 7.9, 8.6], "RPBE": [-0.07, 0.46, 8.0, 8.8, 9.4], "bonds_at_the_saddle": "O–H 1.05 Å, H–O 1.48 Å", "log10_prefactor": 12.8}, {"step": "H2O* → H2O(g)", "times": "1/2", "rev-vdW-DF2": [0.65, 0.65, 8.6, 9.6, 10.3], "r²SCAN+rVV10": [0.78, 0.78, 7.3, 8.5, 9.4], "optB88-vdW": [0.66, 0.66, 8.5, 9.6, 10.2], "RPBE": [0.26, 0.26, 12.8, 13.1, 13.1], "log10_prefactor": 15.4}]}, {"dose": "H2", "sum": "5/2 H2(g) + 5/2 O* → 5/2 H2O(g)", "steps": [{"step": "H2(g) → H2*", "times": "5/2", "rev-vdW-DF2": [-0.53, 0.0, 5.8, 5.7, 5.7], "r²SCAN+rVV10": [-0.68, 0.0, 5.8, 5.7, 5.7], "optB88-vdW": [-0.47, 0.0, 5.8, 5.7, 5.7], "RPBE": [-0.32, 0.0, 5.8, 5.7, 5.7]}, {"step": "H2* → 2 H*, with no saddle by assumption", "times": "5/2", "note": "Many starts of H2* fell apart as they relaxed on the learned potential PET-MAD, so the simulation lets it split and rejoin with no saddle, beside any path that has one. DFT didn't test that.", "reaction_energy_eV": {"rev-vdW-DF2": -0.81, "r²SCAN+rVV10": -0.92, "optB88-vdW": -0.74, "RPBE": -0.74}}, {"step": "H* + O* → OH*", "times": "5", "values": "as above"}, {"step": "2 OH* → H2O* + O*", "times": "5/2", "values": "as above"}, {"step": "H2O* → H2O(g)", "times": "5/2", "values": "as above"}]}]}, "competing_reactions": {"fastest_steps_of_each_reactant_and_ligand": {"Ru(tmm)(CO)3*": [{"step": "Ru(tmm)(CO)3* → Ru(tmm)(CO)2* + CO*", "values": "as above"}, {"step": "Ru(tmm)(CO)3* → Ru(CH2C(CH)CH2)(CO)3* + H*", "rev-vdW-DF2": [-0.74, 0.55, 8.8, 9.6, 10.1], "r²SCAN+rVV10": [-0.79, 0.57, 8.6, 9.4, 10.0], "optB88-vdW": [-0.74, 0.63, 8.0, 8.9, 9.6], "RPBE": [-0.68, 0.63, 7.9, 8.9, 9.5], "bonds_at_the_saddle": "C–H 1.67 Å", "log10_prefactor": 14.4}, {"step": "Ru(tmm)(CO)3* → Ru(CO)3* + tmm*", "note": "Its top is the highest of several saddles. In DFT further bonds parted beyond its top.", "rev-vdW-DF2": [-0.61, 0.77, 6.7, 7.9, 8.8], "r²SCAN+rVV10": [-0.61, 0.77, 6.8, 8.0, 8.8], "optB88-vdW": [-0.61, 0.9, 5.4, 6.8, 7.8], "RPBE": [-0.48, 0.98, 4.5, 6.1, 7.2], "bonds_at_the_saddle": "Ru–C 3.27 Å", "log10_prefactor": 14.7}, {"step": "Ru(tmm)(CO)3* → Ru(tmm)(CO)3(g)", "rev-vdW-DF2": [4.3, 4.3, -27.2, -19.1, -13.4], "r²SCAN+rVV10": [4.97, 4.97, -34.3, -24.9, -18.4], "optB88-vdW": [4.0, 4.0, -24.0, -16.4, -11.2], "RPBE": [1.7, 1.7, 0.6, 3.8, 6.0], "log10_prefactor": 18.8}], "O2*": [{"step": "O2* → 2 O*", "note": "Its lowest proposed path had no saddle. Any further barrier is the height of a pose on that path over the lowest one.", "rev-vdW-DF2": [-3.86, 0.0, 13.0, 13.1, 13.1], "r²SCAN+rVV10": [-4.11, 0.0, 13.0, 13.1, 13.1], "optB88-vdW": [-3.81, 0.0, 13.0, 13.1, 13.1], "RPBE": [-3.61, 0.0, 13.0, 13.1, 13.1], "log10_prefactor": 13.1}, {"step": "O2* → O2(g)", "rev-vdW-DF2": [2.42, 2.42, -9.1, -4.7, -1.7], "r²SCAN+rVV10": [2.37, 2.37, -8.6, -4.3, -1.3], "optB88-vdW": [2.47, 2.47, -9.6, -5.1, -2.0], "RPBE": [1.76, 1.76, -2.1, 1.1, 3.3], "log10_prefactor": 16.6}], "H2*": [{"step": "H2* → 2 H*", "rev-vdW-DF2": [-0.81, 0.03, 13.0, 13.1, 13.1], "r²SCAN+rVV10": [-0.92, 0.02, 13.0, 13.1, 13.1], "optB88-vdW": [-0.74, 0.05, 12.9, 12.9, 12.9], "RPBE": [-0.74, 0.04, 13.0, 13.0, 13.0], "bonds_at_the_saddle": "H–H 1.07 Å", "log10_prefactor": 13.3}, {"step": "H2* → H2(g)", "values": "as above"}], "tmm*": [{"step": "tmm* → CH2C(CH)CH2* + H*", "values": "as above"}, {"step": "tmm* + O* → CH2C(CH)CH2* + OH*", "rev-vdW-DF2": [0.46, 1.45, -1.1, 1.4, 3.2], "r²SCAN+rVV10": [0.4, 1.5, -1.7, 0.9, 2.7], "optB88-vdW": [0.51, 1.5, -1.7, 0.9, 2.7], "RPBE": [0.55, 1.46, -1.2, 1.3, 3.1], "bonds_at_the_saddle": "C–H 1.49 Å, H–O 1.28 Å", "log10_prefactor": 14.1}], "CO*": [{"step": "CO* → C* + O*", "rev-vdW-DF2": [-0.78, 1.51, -3.3, -0.5, 1.4], "r²SCAN+rVV10": [-0.95, 1.5, -3.2, -0.5, 1.4], "optB88-vdW": [-0.69, 1.59, -4.1, -1.3, 0.8], "RPBE": [-0.52, 1.73, -5.6, -2.5, -0.3], "bonds_at_the_saddle": "C–O 1.76 Å", "log10_prefactor": 12.7}, {"step": "CO* → CO(g)", "values": "as above"}]}, "the_precursor_alone": {"about": "One dose and purge of the precursor on the clean face at 400 °C, in rev-vdW-DF2's simulation.", "gases_given_off_less_taken_up_per_nm2": {"CO(g)": 12, "H2(g)": 9.3, "Ru(tmm)(CO)3(g)": -4.0}, "left_on_each_nm2": {"CHCC*": 5.1, "C2*": 0.3}, "one_of_its_routes": "Ru(tmm)(CO)3(g) → Ru(s) + 4/3 CHCC* + 3 CO(g) + 7/3 H2(g)", "steps": [{"step": "Ru(tmm)(CO)3(g) → Ru(tmm)(CO)3*", "values": "as above"}, {"step": "Ru(tmm)(CO)3* → Ru(tmm)(CO)2* + CO*", "values": "as above"}, {"step": "Ru(tmm)(CO)2* → Ru(tmm)(CO)* + CO*", "values": "as above"}, {"step": "Ru(tmm)(CO)* → Ru(tmm)* + CO*", "values": "as above"}, {"step": "Ru(tmm)* → Ru* + tmm*", "values": "as above"}, {"step": "tmm* → CH2C(CH)CH2* + H*", "values": "as above"}, {"step": "CH2C(CH)CH2* → CH2C(C)CH2* + H*", "values": "as above"}, {"step": "CH2C(C)CH2* → CH2C(C)CH* + H*", "values": "as above"}, {"step": "CH2C(C)CH* → CH2CC* + CH*", "values": "as above"}, {"step": "CH2CC* → CHCC* + H*", "values": "as above"}, {"step": "CO* → CO(g)", "times": "3", "values": "as above"}, {"step": "CH* → C* + H*", "times": "2/3", "values": "as above"}, {"step": "CH* + C* → CHC*", "times": "1/3", "rev-vdW-DF2": [1.05, 1.58, -3.8, -0.8, 1.3], "r²SCAN+rVV10": [1.2, 1.72, -5.2, -2.0, 0.2], "optB88-vdW": [0.97, 1.55, -3.5, -0.6, 1.4], "RPBE": [0.96, 1.52, -3.1, -0.3, 1.7], "bonds_at_the_saddle": "C–C 1.92 Å", "log10_prefactor": 13.1}, {"step": "CHC* + C* → CHCC*", "times": "1/3", "rev-vdW-DF2": [0.85, 1.76, -5.8, -2.5, -0.2], "r²SCAN+rVV10": [0.99, 1.86, -6.8, -3.3, -0.9], "optB88-vdW": [0.73, 1.76, -5.8, -2.5, -0.2], "RPBE": [0.79, 1.75, -5.6, -2.3, -0.1], "bonds_at_the_saddle": "C–C 1.82 Å", "log10_prefactor": 13.0}, {"step": "2 H* → H2*, with no saddle by assumption", "times": "7/3", "values": "as above"}, {"step": "H2* → H2(g)", "times": "7/3", "values": "as above"}, {"step": "Ru* → Ru(s)", "values": "as above"}]}, "by_thermodynamics": {"about": "Each reactant's most favourable overall reaction by itself or with the film, whatever its rate, among the calculated solids and this network's gases, by rev-vdW-DF2's free energy at 300 °C.", "Ru(tmm)(CO)3": {"reaction": "Ru(tmm)(CO)3(g) → Ru(s) + 4 C(s) + 3/2 CO2(g) + 3/2 CH4(g)", "electronic energy, and free energy at 200, 300 and 400 °C with each gas at 1 bar, in eV": {"rev-vdW-DF2": [-3.36, -4.34, -4.53, -4.72], "r²SCAN+rVV10": [-3.42, -4.4, -4.59, -4.78], "optB88-vdW": [-3.28, -4.26, -4.45, -4.64], "RPBE": [-2.65, -3.63, -3.83, -4.01]}, "agreement": "The functionals agree on the sign at 300 °C, where they differ by up to 0.76 eV, or 17% of its mean size."}, "O2": {"reaction": "Ru(s) + O2(g) → RuO2(s)", "electronic energy, and free energy at 200, 300 and 400 °C with each gas at 1 bar, in eV": {"rev-vdW-DF2": [-3.52, -2.56, -2.37, -2.18], "r²SCAN+rVV10": [-3.73, -2.77, -2.58, -2.4], "optB88-vdW": [-3.79, -2.83, -2.64, -2.45], "RPBE": [-2.5, -1.54, -1.35, -1.16]}, "agreement": "The functionals agree on the sign at 300 °C, where they differ by up to 1.29 eV, or 58% of its mean size."}, "H2": "none"}, "decomposition_in_the_gas": {"method": "Single points in Gaussian bases in our DFT code, on PBE0-D3(BJ) structures, for the single steps that a search with the learned potential OrbMol-v2 found likeliest. Saddles have transition-state theory's rates, and bonds that break without one a ceiling, from rejoining at every collision. The rates are for 10 Pa of the vapour in 100 Pa of N2, and are forward ones alone, so less is lost where the products rejoin. Surfaces, chains and routes of several steps aren't counted, and can be far faster. Against 5 measured rates of silanes' and aluminium alkyls' eliminations at high pressure, the rates were off by a mean factor of 18.1 in ωB97M-V, 19.8 in PBE0-D3(BJ) and 86.0 in r²SCAN-D4. As free-energy barriers, in ωB97M-V, 8 differences between them of over 0.2 eV (0.68 on average) were 29% off, and 100% had the right sign. So ωB97M-V missed our pass mark (tenfold, with differences under 50% off and 85% right in sign). No transition metal's rate was checked, nor the slowing at low pressure. These rates aren't in the simulation.", "Ru(tmm)(CO)3": {"fastest_at_400_°C": "Ru(tmm)(CO)3 → Ru(tmm)(CO)2 + CO", "log10 of a ceiling on the calculated channels' forward rate per second at 200, 300 and 400 °C": {"ωB97M-V": [-0.9, 2.5, 4.6], "PBE0-D3(BJ)": [-3.2, 0.6, 3.2], "r²SCAN-D4": [-3.7, 0.2, 2.9], "ωB97M(2)": [-2.6, 1.1, 3.6], "CCSD(T)": [-1.5, 2.0, 4.3]}}, "O2": {"fastest_at_400_°C": "O2 → 2 O", "log10 of a ceiling on the calculated channels' forward rate per second at 200, 300 and 400 °C": {"ωB97M-V": [-48.3, -38.7, -32.0], "PBE0-D3(BJ)": [-49.1, -39.4, -32.5], "r²SCAN-D4": [-51.4, -41.2, -34.1], "ωB97M(2)": [-47.9, -38.4, -31.7], "CCSD(T)": [-45.8, -36.6, -30.2]}}, "H2": {"fastest_at_400_°C": "H2 → 2 H", "log10 of a ceiling on the calculated channels' forward rate per second at 200, 300 and 400 °C": {"ωB97M-V": [-39.8, -31.6, -25.8], "PBE0-D3(BJ)": [-38.0, -30.1, -24.5], "r²SCAN-D4": [-39.4, -31.3, -25.6], "ωB97M(2)": [-39.8, -31.6, -25.8], "CCSD(T)": [-40.2, -31.9, -26.1]}}}}, "simulated_growth": {"about": "Simulated every 25 °C. Growth is the metal's atoms a nm² in the last cycle, and counts from 0.15. It's unlimited, as in chemical vapour deposition, if it's over 30 or if a dose of the precursor by itself still deposits over a quarter as much after 200 to 1,900 s of it, on the shared steps, which lack any traps or routes that this cycle's add. That deposit may then still be changing, by tenfold or more. What one reactant deposits otherwise is named at about that share, and etching is a net loss of the metal. Such rates assume an endless supply of gas. Self-limited growth needn't be saturated, since the cycle may clear the residues that stop a reactant by itself. A window is where growth is self-limited, the metal's share of the deposit is within 9 at.% of the film's, the precursor doesn't go on depositing with its residues, and no foreign solid is named. One is named only if it's favoured at the end of every dose (in unlimited growth, of the precursor's), among the elements and the incomplete set of compounds, nearly all binary, that were calculated. The face also has to hold over one atom a nm² of each of its foreign elements, even if only in whole ligands, so a solid may be favoured within a window too. Of several, the one that gains most for each of its atoms is named, though another may be more stable. All four functionals put every checked deposition from a halide, a carbonyl or RuO4 too far uphill, by about half of its enthalpy's mean size, so a lack of growth, or etching, may be false even where they agree.", "doubt": "The precursor's carbon has no sink in the model's main runs, so any that stays shuts the face, and limits the growth by assumption. A lack of deposition by the precursor alone, or a window's upper end, is therefore no sign that it's stable. In the other limit, if its carbon can also become graphite with no barrier, which may be too easy, the precursor alone first goes on depositing at 275 °C in rev-vdW-DF2. Only bare C atoms and chains become graphite, so any other fragments can jam the face, and delay that by over 100 K. RuO3 leaves as fast as its vapour pressure in the model allows at 625 to 650 °C in r²SCAN+rVV10. That rate is an upper bound, and the pressure can be several powers of ten off, so any etching, onset or end of growth there is unsure. Near or below the simulated amounts of O*, DFT's layers rebuild the face or react, so their saturation is unsure, and a real face may go on reacting.", "rev-vdW-DF2": {"outcomes": {"50 to 625 °C": "self-limited growth", "650 °C": "etching"}, "°C": [100, 150, 200, 250, 300, 350, 400], "Ru in a cycle": [2.1, 3.5, 3.6, 3.7, 4.0, 4.2, 4.3], "Ru from the precursor alone, with no sink for its carbon": [0, 0, 0, 0, 0, 0, 0], "Ru from the precursor alone, if its residues can form solids, and its carbon graphite, with no barrier": [0, 0, 0, 0.019, 5.4, 7.0, 26], "C left in broken ligands by its first dose": [8.2, 15, 16, 16, 16, 16, 16]}, "r²SCAN+rVV10": {"outcomes": {"50 to 650 °C": "self-limited growth"}, "°C": [100, 150, 200, 250, 300, 350, 400], "Ru in a cycle": [1.8, 3.0, 3.5, 3.5, 3.9, 4.0, 4.1], "Ru from the precursor alone, with no sink for its carbon": [0.019, 0, 0, 0, 0, 0, 0], "Ru from the precursor alone, if its residues can form solids, and its carbon graphite, with no barrier": [0.024, 0, 0, 0, 5.3, 6.0, 14], "C left in broken ligands by its first dose": [7.5, 12, 16, 16, 16, 16, 16]}, "optB88-vdW": {"outcomes": {"50 °C": "no growth of Ru", "75 to 625 °C": "self-limited growth", "650 °C": "etching"}, "°C": [100, 150, 200, 250, 300, 350, 400], "Ru in a cycle": [2.5, 3.8, 3.9, 3.9, 4.1, 4.2, 4.3], "Ru from the precursor alone, with no sink for its carbon": [0, 0, 0, 0, 0, 0, 0], "Ru from the precursor alone, if its residues can form solids, and its carbon graphite, with no barrier": [0, 0, 0, 0, 5.3, 5.7, 10], "C left in broken ligands by its first dose": [10, 15, 16, 16, 16, 16, 16], "at_50_°C_where_the_cycles_give_no_growth": {"left_on_each_nm2": {"O*": 7.8, "CHCC*": 5.2, "H*": 4.8, "CH3CC*": 0.065}, "most_limiting_step": "CHCC* → CHC* + C*, in the dose and purge of H2. Its barrier on the bare face is 1.04 eV. Made ten times faster both ways, it raises the growth a few cycles later from 6.7e-05 to 0.0005, the most of 24 tried that pile up no residue. Over the last 20 of 200 more cycles the mean growth is 0.00067 with that haste, and 6.7e-05 without."}}, "RPBE": {"outcomes": {"50 to 75 °C": "no growth of Ru", "100 to 400 °C": "self-limited growth", "425 °C": "no growth of Ru", "450 to 650 °C": "etching"}, "°C": [100, 150, 200, 250, 300, 350, 400], "Ru in a cycle": [1.7, 2.8, 2.6, 2.4, 2.0, 1.7, 1.1], "Ru from the precursor alone, with no sink for its carbon": [0, 0, 0, 0, 0, 0, 0], "Ru from the precursor alone, if its residues can form solids, and its carbon graphite, with no barrier": [0, 0, 0.67, 5.4, 16, 1200, 11000], "C left in broken ligands by its first dose": [12, 11, 9.9, 9.7, 9.0, 8.1, 6.6], "at_75_°C_where_the_cycles_give_no_growth": {"left_on_each_nm2": {"O*": 7.4, "CHCC*": 5.0, "H*": 0.96, "C*": 0.14}, "most_limiting_step": "C* + O* → CO*, in the dose and purge of O2. Its barrier on the bare face is 2.25 eV. Made ten times faster both ways, it raises the growth a few cycles later from 0.063 to 0.57, the most of 25 tried that pile up no residue. Over the last 20 of 200 more cycles the mean growth is 0.64 with that haste, and 0.063 without."}}, "rev-vdW-DF2, if every adsorbate crowds every other": {"50 to 275 °C": "no growth of Ru, with solid C favoured", "300 to 350 °C": "self-limited growth, with solid C favoured", "375 to 625 °C": "self-limited growth", "650 °C": "etching"}}, "one_simulated_cycle": {"about": "Cycle 3 of rev-vdW-DF2's simulation at 225 °C, on each nm². Only the largest amounts are given.", "doses": [{"dose": "Ru(tmm)(CO)3", "gases_given_off_less_taken_up": {"CO(g)": 8.8, "H2(g)": 8.7, "Ru(tmm)(CO)3(g)": -3.6}, "left_after_its_purge": {"CHCC*": 4.0, "O*": 3.9, "CCO*": 2.0, "C*": 0.085, "H*": 0.081, "CHCCH*": 0.05}}, {"dose": "O2", "gases_given_off_less_taken_up": {"O2(g)": -22, "CO2(g)": 16, "H2O(g)": 2.1, "H2(g)": 0.01}, "left_after_its_purge": {"O*": 14}}, {"dose": "H2", "gases_given_off_less_taken_up": {"H2(g)": -10, "H2O(g)": 10}, "left_after_its_purge": {"O*": 4.0}}]}, "simulated_window_up_to_400_°C": {"rev-vdW-DF2": "50 to 400 °C", "r²SCAN+rVV10": "50 to 400 °C", "optB88-vdW": "75 to 400 °C", "RPBE": "100 to 400 °C", "agreement": "All have one, and share 100 to 400 °C.", "rev-vdW-DF2, if every adsorbate crowds every other": "375 to 400 °C", "what the precursor's own deposition leaves of each window if its carbon can also become graphite with no barrier": {"rev-vdW-DF2": "50 to 250 °C", "r²SCAN+rVV10": "50 to 250 °C", "optB88-vdW": "75 to 275 °C", "RPBE": "100 to 175 °C"}, "caveat": "Within rev-vdW-DF2's window, a long dose of the precursor by itself favours solid C. It might go on decomposing on that solid, which the model can't show, so a real window may end far lower.", "solids_within_a_cycle": "At 225 °C rev-vdW-DF2 favours solid C after Ru(tmm)(CO)3, by 0.80 eV an atom; and RuO2 after O2, by 0.74 eV an atom. The model keeps such atoms on top, for another dose to remove, so a real film may be less pure, or that solid."}}